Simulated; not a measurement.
{"formula": "SrGeS3", "space_group": "C2/m", "property": "infrared spectrum", "method": {"name": "r²SCAN+rVV10, from the harmonic vibrations at Γ and the Born charges, with the response to a field in r²SCAN", "program": "dft", "known_error": "In our tests of r²SCAN on 200 measured infrared and Raman lines of 41 crystals, half of the frequencies were within 1.6% and nine in ten within 7%, soft ones worst, but no intensity was compared with a measurement."}, "notes": ["By symmetry, the optical modes are 8Ag + 7Bg, seen in Raman spectra alone; and 5Au + 7Bu, seen in infrared spectra alone.", "Only a few kinds of bond are examined in naming a mode's motion, so it may also stretch others.", "The lines are at their harmonic, transverse frequencies. Stability away from Γ wasn't calculated. Intensities are areas, averaged over directions and for a mole of the formula as it's written. A relative one has the largest as 100, and is null where symmetry forbids the line. Brackets give the direction of the field that is absorbed. Only the main shares of the kinetic energy are given.", "The remaining notes are on the crystal's structure and ground state.", "The gap in r²SCAN+rVV10 is typically 20 to 30% too narrow, by our tests."], "values": {"infrared_active_lines": 12, "strongest_line_cm-1": 443, "its_intensity_km_per_mol": 450, "total_intensity_km_per_mol": 1591, "highest_polar_longitudinal_frequency_cm-1": 483, "lines": [{"frequency_cm-1": 71, "symmetry": "Bg", "relative_intensity": null, "raman_active": true, "kinetic_energy": "S 67%, Ge 26%", "motion": "turns Ge₂S₆ groups"}, {"frequency_cm-1": 76, "symmetry": "Ag", "relative_intensity": null, "raman_active": true, "kinetic_energy": "Sr 93%"}, {"frequency_cm-1": 87, "symmetry": "Bg", "relative_intensity": null, "raman_active": true, "kinetic_energy": "Sr 69%, S 27%"}, {"frequency_cm-1": 91, "symmetry": "Bu (⊥ b)", "relative_intensity": 24, "raman_active": false, "kinetic_energy": "S 59%, Sr 37%"}, {"frequency_cm-1": 94, "symmetry": "Ag", "relative_intensity": null, "raman_active": true, "kinetic_energy": "Sr 91%"}, {"frequency_cm-1": 104, "symmetry": "Bg", "relative_intensity": null, "raman_active": true, "kinetic_energy": "Ge 72%, S 24%", "motion": "turns Ge₂S₆ groups"}, {"frequency_cm-1": 106, "symmetry": "Bu (⊥ b)", "relative_intensity": 8, "raman_active": false, "kinetic_energy": "Sr 51%, Ge 34%"}, {"frequency_cm-1": 111, "symmetry": "Au (∥ b)", "relative_intensity": 22, "raman_active": false, "kinetic_energy": "Sr 63%, S 19%, Ge 18%"}, {"frequency_cm-1": 142, "symmetry": "Bu (⊥ b)", "relative_intensity": 8, "raman_active": false, "kinetic_energy": "S 71%, Sr 23%", "motion": "bends Ge₂S₆ groups"}, {"frequency_cm-1": 149, "symmetry": "Au (∥ b)", "relative_intensity": 5, "raman_active": false, "kinetic_energy": "S 89%", "motion": "bends Ge₂S₆ groups"}, {"frequency_cm-1": 162, "symmetry": "Bg", "relative_intensity": null, "raman_active": true, "kinetic_energy": "S 60%, Ge 22%, Sr 18%", "motion": "bends Ge₂S₆ groups"}, {"frequency_cm-1": 167, "symmetry": "Au (∥ b)", "relative_intensity": 24, "raman_active": false, "kinetic_energy": "S 91%", "motion": "bends Ge₂S₆ groups"}, {"frequency_cm-1": 173, "symmetry": "Ag", "relative_intensity": null, "raman_active": true, "kinetic_energy": "S 90%", "motion": "bends Ge₂S₆ groups"}, {"frequency_cm-1": 174, "symmetry": "Bu (⊥ b)", "relative_intensity": 25, "raman_active": false, "kinetic_energy": "S 70%, Sr 19%", "motion": "bends Ge₂S₆ groups"}, {"frequency_cm-1": 177, "symmetry": "Ag", "relative_intensity": null, "raman_active": true, "kinetic_energy": "S 85%"}, {"frequency_cm-1": 178, "symmetry": "Bg", "relative_intensity": null, "raman_active": true, "kinetic_energy": "S 73%, Ge 26%", "motion": "bends Ge₂S₆ groups"}, {"frequency_cm-1": 210, "symmetry": "Ag", "relative_intensity": null, "raman_active": true, "kinetic_energy": "S 54%, Ge 45%", "motion": "bends Ge₂S₆ groups"}, {"frequency_cm-1": 219, "symmetry": "Bu (⊥ b)", "relative_intensity": 13, "raman_active": false, "kinetic_energy": "S 80%, Ge 18%", "motion": "bends Ge₂S₆ groups"}, {"frequency_cm-1": 237, "symmetry": "Ag", "relative_intensity": null, "raman_active": true, "kinetic_energy": "S 86%", "motion": "bends Ge₂S₆ groups"}, {"frequency_cm-1": 320, "symmetry": "Bg", "relative_intensity": null, "raman_active": true, "kinetic_energy": "S 85%, Ge 15%", "motion": "stretches Ge–S antisymmetrically"}, {"frequency_cm-1": 340, "symmetry": "Au (∥ b)", "relative_intensity": 44, "raman_active": false, "kinetic_energy": "S 72%, Ge 28%", "motion": "stretches Ge–S"}, {"frequency_cm-1": 368, "symmetry": "Bu (⊥ b)", "relative_intensity": 30, "raman_active": false, "kinetic_energy": "S 67%, Ge 33%", "motion": "stretches Ge–S"}, {"frequency_cm-1": 380, "symmetry": "Ag", "relative_intensity": null, "raman_active": true, "kinetic_energy": "S 97%", "motion": "stretches Ge–S symmetrically"}, {"frequency_cm-1": 391, "symmetry": "Au (∥ b)", "relative_intensity": 49, "raman_active": false, "kinetic_energy": "S 91%", "motion": "stretches Ge–S symmetrically"}, {"frequency_cm-1": 423, "symmetry": "Ag", "relative_intensity": null, "raman_active": true, "kinetic_energy": "S 75%, Ge 25%", "motion": "stretches Ge–S symmetrically"}, {"frequency_cm-1": 442, "symmetry": "Bg", "relative_intensity": null, "raman_active": true, "kinetic_energy": "S 65%, Ge 35%", "motion": "stretches Ge–S antisymmetrically"}, {"frequency_cm-1": 443, "symmetry": "Bu (⊥ b)", "relative_intensity": 100, "raman_active": false, "kinetic_energy": "S 64%, Ge 36%", "motion": "stretches Ge–S antisymmetrically"}]}, "structure": {"cell": {"a": 11.668, "b": 9.028, "c": 4.565, "beta": 91.8}, "sites": [["Sr", "4i", 0.2101, 0, 0.7528], ["Ge", "4g", 0, 0.3251, 0], ["S", "4i", 0.398, 0, 0.2403], ["S", "8j", 0.1315, 0.2057, 0.2456]], "relaxed_in": "r²SCAN+rVV10", "starting_structure": "a calculated one from the Alexandria database"}, "ground_state": {"method": "r²SCAN+rVV10", "program": "dft", "energy_above_hull_meV_per_atom": 37, "magnetic_order": "none"}, "notes_on_the_results": {"notes": ["The Born charges, as means over directions and each element's atoms, are 2.73 for Sr, 2.70 for Ge and −1.81 for S. A line's dipole needn't follow from the mean Born charges, since their principal values run from 1.67 to 3.26 for Ge and from −2.97 to −0.90 for S."]}, "run_times": {"this_property": ["r²SCAN+rVV10 finite-difference Γ-point phonons with their ground state (10 atoms, 72 k-points): 66 s on 16 vCPUs (Intel Xeon).", "r²SCAN DFPT permittivity and Born charges with their ground state (10 atoms, 72 k-points, further k-points of its own for the field's response): 23 s on 16 vCPUs (Intel Xeon).", "Together these used 24 vCPU-minutes."]}}